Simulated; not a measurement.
{"formula": "Y3AuSe2", "space_group": "Immm", "property": "electric field gradients and quadrupole couplings", "method": {"name": "r²SCAN+rVV10", "program": "dft", "known_error": "These runs use's own PAW data, which differ from the ground state's."}, "notes": ["The gradients are for atoms at rest. Vzz is the tensor's principal value of largest size. A coupling is the size of eQVzz/h, for the isotope's tabulated quadrupole moment Q (Stone, IAEA, INDC(NDS)-0833, 2021). A site's number counts its element's sites in the structure's order.", "Spin–orbit coupling is left out, which can move the gradients at and beside Au. In our tests it moved some heavy elements' by next to nothing, and Bi's in Bi₂Se₃ by over half."], "caution": "Some of these results are doubtful; see the notes after them.", "values": {"sites": {"Y1": {"Vzz_1e21_V_per_m2": -7.17, "asymmetry": 0.2}, "Y2": {"Vzz_1e21_V_per_m2": 2.69, "asymmetry": 0.59}, "Au": {"Vzz_1e21_V_per_m2": 25.8, "asymmetry": 0.58, "Vzz_axis": "along a", "isotope": "197Au", "quadrupole_coupling_size_MHz": 342, "highest_NQR_line_MHz": 180}, "Se": {"Vzz_1e21_V_per_m2": -0.36, "asymmetry": 0.84}}}, "structure": {"cell": {"a": 3.983, "b": 5.845, "c": 12.649}, "sites": [["Y", "2a", 0, 0, 0], ["Y", "4i", 0, 0, 0.3361], ["Au", "2d", 0.5, 0, 0.5], ["Se", "4j", 0.5, 0, 0.1682]], "relaxed_in": "r²SCAN+rVV10", "starting_structure": "a calculated one from the Alexandria database"}, "ground_state": {"method": "r²SCAN+rVV10", "program": "dft", "energy_above_hull_meV_per_atom": 45, "magnetic_order": "none"}, "notes_on_the_results": {"notes": ["By Löwdin's projections in the DFT code, Au's d orbitals hold 9.54 electrons, and dxy + dx²−y² − (dxz + dyz)/2 − dz² is 0.00, with z along the axis of Vzz. These counts move charge from anions to cations, so they compare only between sites with like neighbours, and to about 0.03 electron. A positive imbalance makes Vzz more positive, but uneven p orbitals, which aren't counted, often outweigh it.", "The gradient at Au is less sure than the known error says. Those of linear gold(I) were 11 to 38% too small, and those of square-planar gold(III) up to 1.9 mm/s off, most of all where the measured one is near zero.", "At Y1, Y2 and Se, a coarser mesh of k-points may change the gradient by up to a quarter, or by 0.04 × 10²¹ V/m² where it is small.", "Where the asymmetry is near 1, Vzz's sign and axis say little."]}, "run_times": {"this_property": ["r²SCAN+rVV10 single point with electric field gradients (6 atoms, 3,000 k-points): 53 s on 4 vCPUs (Intel Xeon).", "r²SCAN+rVV10 single point with electric field gradients on a coarser k-mesh as a check (6 atoms, 1,296 k-points): 66 s on 4 vCPUs (Intel Xeon).", "r²SCAN+rVV10 single point (6 atoms, 648 k-points): 22 s on 4 vCPUs (AMD EPYC).", "Together these used 9.4 vCPU-minutes."]}}